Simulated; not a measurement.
{"formula": "Zn2CoWO6", "space_group": "R3", "property": "magnetic ground state among collinear orders", "method": {"name": "r²SCAN+U (U = 2.3 eV on Co and 3 eV on W)", "program": "dft", "known_error": "On oxides and halides with a U in our tests, it told rightly whether a magnet has a net moment or is an antiferromagnet in 158 of 184, missed measured ordered moments by 0.3 μB on average, and gave an order to 10 of 11 that really have none. Its competing phases and elements may have used any of our builds. Put on one zero, their energies agreed within 0.13 meV per atom in nine of ten, but about one magnetic run in fifty ended in another state."}, "notes": ["The moments are spins alone, and a site's is that within a sphere whose radius is about 0.4 of its atom's shortest bond.", "A label such as O2 counts that element's sites, in the structure's order.", "The values with spin–orbit coupling rest on a further run, with no atom moved and the spins started along c. All the others leave it out.", "In our tests on oxides, the gap in r²SCAN with a U missed measured ones by 0.5 eV on average, and was about as often too wide as too narrow."], "caution": "Some of these results are doubtful; see the notes after them.", "values": {"magnetic_order": "antiferromagnetic", "kind_of_order_is_decided_in_this_method": true, "net_moment_μB_per_formula_unit": 0.0, "site_moments_μB": {"Co": [2.6, -2.6], "O2": [0.03, -0.03]}, "with_spin_orbit": {"sizes_of_spin_moments_μB": {"Co": 2.59}}, "without_it_on_the_same_k_points": {"sizes_of_spin_moments_μB": {"Co": 2.6}}, "list_of_orders": [{"order": "the ground state's order (spins opposed in none of the Co–Co pairs at 5.18 Å and all at 5.50 Å)", "energy_meV_per_magnetic_atom": -3.7}, {"order": "spins opposed in 2/3 of the Co–Co pairs at 5.18 Å and 1/3 at 5.50 Å", "energy_meV_per_magnetic_atom": -2.7}, {"order": "spins opposed in 2/3 of the Co–Co pairs at 5.18 Å and 2/3 at 5.50 Å", "energy_meV_per_magnetic_atom": -1.2}, {"order": "parallel spins", "energy_meV_per_magnetic_atom": 0}]}, "structure": {"cell": {"a": 5.184, "c": 13.844}, "sites": [["Zn", "3a", 0, 0, 0], ["Zn", "3a", 0, 0, 0.4615], ["Co", "3a", 0, 0, 0.7104], ["W", "3a", 0, 0, 0.2123], ["O", "9b", 0.0147, 0.6451, 0.9469], ["O", "9b", 0.0493, 0.3677, 0.783]], "relaxed_in": "r²SCAN+U (U = 2.3 eV on Co and 3 eV on W)", "starting_structure": "a calculated one from the Alexandria database"}, "ground_state": {"method": "r²SCAN+U", "program": "dft", "energy_above_hull_meV_per_atom": 57}, "notes_on_the_results": {"notes": ["By their coarse meshes of k-points, the list's energies can be several meV off.", "Spins are parallel out to 5.18 Å, and opposed in all of the Co–Co pairs at 5.50 Å and in all at 7.56 Å. The spins form alternating (001) layers, 4.6 Å apart.", "This is the lowest state found from five collinear starts. The list's distances and energies, per Co, are from rougher runs with fewer k-points, on the structure relaxed from parallel spins. With the full k-points, and relaxed only where that promised a gain, this state lies 3.7 meV per Co below parallel spins. Relaxing this order promised next to no gain, so its structure is the one to which the parallel start relaxed. The list leaves out the state without moments, which lies at +2321.", "The electrons with a U may settle in several states, and this is the lowest that a search found in this cell."]}}